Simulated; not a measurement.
{"formula": "PdAg2Zn5", "space_group": "I4/mmm", "property": "plasma frequency and Fermi velocity", "method": {"name": "r²SCAN", "program": "The DFT code and BoltzTraP2 26.3.1", "known_error": "In our tests on 28 metals, its plasma frequencies missed the measured ones by 13% in the median and were mostly too high, most of all in the magnets Fe and FeSn, at 1.7 and 2.6 times the measured."}, "notes": ["BoltzTraP2 interpolated the bands from 1066 irreducible k-points. The sums over the Fermi surface are at 300 K, without spin–orbit coupling. The plasma frequency is Drude's, unscreened. All electrons are taken to have one mean free path λ, which isn't calculated. Correlations that make electrons heavier are left out."], "values": {"plasma_frequency_eV": 8.08, "rms_fermi_velocity_1e5_m_per_s": 11.8, "resistivity_times_mean_free_path_1e-16_ohm_m2": 9.24, "lowest_plasma_frequency_eV": 7.37, "highest_plasma_frequency_eV": 8.41, "resistivity_times_mean_free_path_along_best_axis_1e-16_ohm_m2": 8.73, "resistivity_times_mean_free_path_along_worst_axis_1e-16_ohm_m2": 10.5}, "structure": {"cell": {"a": 4.027, "c": 14.527}, "sites": [["Pd", "2a", 0, 0, 0], ["Ag", "4e", 0, 0, 0.2465], ["Zn", "2b", 0, 0, 0.5], ["Zn", "8g", 0, 0.5, 0.119]], "relaxed_in": "r²SCAN", "starting_structure": "a calculated one from the Alexandria database"}, "ground_state": {"method": "r²SCAN", "program": "dft", "energy_above_hull_meV_per_atom": 28, "magnetic_order": "none"}, "notes_on_the_results": {"notes": ["The plasma frequency is 8.41 eV in the ab plane and 7.37 along c, with a root mean square of 8.08. On their own k-mesh, these sums have 0.26 states per eV and atom at the Fermi level.", "The resistivity times λ is 8.73 × 10⁻¹⁶ Ω m² in the ab plane and 10.5 along c, with a harmonic mean of 9.24."]}, "run_times": {"this_property": ["r²SCAN single point with band energies, 2 runs (8 atoms, 400 k-points): 11 s (bands at 87 k-points) and 13 s (bands at 161 k-points) on 4 vCPUs (AMD EPYC).", "r²SCAN single point with band energies, 5 runs (8 atoms, 400 k-points): from 8 s (bands at 320 k-points) to 16 s (bands at 1,066 k-points) on 16 vCPUs (AMD EPYC), summing to 59 s.", "BoltzTraP2, band interpolation and Boltzmann transport, 4 runs (8 atoms, 5 bands): from 11 s (161 irreducible k-points) to 18 s (1,066 irreducible k-points) on 4 vCPUs (AMD EPYC), summing to 56 s.", "Together these used 21 vCPU-minutes."]}}